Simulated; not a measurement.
{"formula": "LiGd2AsS2", "space_group": "Immm", "property": "band gap", "method": {"name": "HSE06, without phonons or spin–orbit coupling", "program": "dft", "known_error": "In our tests on 150 semiconductors to which it gave 1 to 4 eV, HSE06 missed the measured gap by 0.3 eV on average, and was up to about 1 eV too narrow in ionic ones."}, "notes": ["Whether the gap is direct is judged in the zone of the magnetic cell, which is twice as large as the crystal's primitive cell and folds its bands.", "HSE06 with spin–orbit coupling isn't set up here for magnets.", "The remaining notes are on the crystal's structure and ground state.", "r²SCAN can choose the wrong magnetic order, or give one to a crystal that really has none."], "structure": {"cell": {"a": 4.08, "b": 5.518, "c": 12.508}, "sites": [["Li", "2a", 0, 0, 0], ["Gd", "4i", 0, 0, 0.3392], ["As", "2d", 0.5, 0, 0.5], ["S", "4j", 0.5, 0, 0.1828]], "relaxed_in": "r²SCAN", "starting_structure": "a calculated one, made by putting other elements into a structure from the Materials Project or the Crystallography Open Database and relaxing it with the learned potential PET-OMat"}, "values": {"band_gap_eV": 1.33, "gap_type": "indirect", "least_direct_gap_eV": 1.7, "band_gap_with_spin_orbit_eV": null}, "ground_state": {"method": "r²SCAN", "program": "dft", "energy_above_hull_meV_per_atom": 48, "band_gap_eV": 1.08, "magnetic_order": "antiferromagnetic"}, "run_times": {"this_property": ["HSE06 single point with band energies (12 atoms, 3×3×3 k-mesh, bands at 2 k-points, spin-polarised): 15 s on 16 vCPUs (AMD EPYC).", "PBEsol+U single point (12 atoms, 12 k-points, spin-polarised): 8 s on 4 vCPUs (Intel Xeon).", "HSE06 single point (12 atoms, 3×3×3 k-mesh, spin-polarised): 8 s on 16 vCPUs (AMD EPYC).", "Together these used 6.7 vCPU-minutes."]}}